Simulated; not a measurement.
{"formula": "YFeCoGe2", "space_group": "I-4m2", "property": "orbital make-up of the electronic states", "method": {"name": "r²SCAN, with Löwdin's projections of the states", "program": "our DFT code", "known_error": "In our tests on 61 crystals, our DFT code and VASP agreed within 0.05 eV on a centre and 1 point on a share nine times in ten, but another choice of orbitals often changes a share by 10 to 60% of itself, and typically moves a centre by 0.1 eV, or by 0.3 for an early metal's d and 0.7 for a metal's p."}, "notes": ["Our DFT code projects the states on free atoms' orbitals, made orthogonal by Löwdin's method, and our own script averages over energy, so counts and shares are approximate.", "A shell's centre is the mean energy of the middle 80% of its filled states, over all its element's atoms, and its marks are the means around their 10% and 90% points. Its count includes its share of the bonds, so a formally empty shell has one too.", "Energies are from the Fermi level, and states are counted down to −12 eV, or −17 for Y 4d, Ge 4s and Ge 4p. A shell may have gaps between its marks, so its centre is a mean and needn't be a level. Weight in a distant band can pull a mark far out, and the centre too.", "Densities of states are of both spins, and are converged to about 5%, except beside narrow peaks and in dips. Those at the Fermi level are averaged over about 0.1 eV, so beside a steep edge they take in its tail.", "The rest of the states lies in shells that aren't named, such as most elements' outer s, or in no orbital, as between the atoms. Most metals' empty p shells aren't projected on, so their neighbours' counts and shares take in part of that weight.", "The d shell of Y is wide enough to take in part of the neighbours' states, so its weight in the filled states and at the Fermi level can be too high.", "The remaining notes are on the crystal's structure and ground state.", "r²SCAN puts the magnetic metals Cr, Fe and Co too low in energy beside many of their compounds, so one that has been made can seem unstable, most of all where that element is among its competing phases.", "r²SCAN can give a metal moments that are too large, or that the real one lacks, and can choose the wrong order."], "caution": "The crystal's structure or ground state is in some doubt; see the notes after the results.", "structure": {"cell": {"a": 3.98, "c": 10.309}, "sites": [["Y", "2a", 0, 0, 0], ["Fe", "2c", 0, 0.5, 0.25], ["Co", "2d", 0, 0.5, 0.75], ["Ge", "4e", 0, 0, 0.3769]], "relaxed_in": "r²SCAN", "starting_structure": "a calculated one from the Open Quantum Materials Database"}, "values": {"filled_shells": {"Y 4d": {"electrons_per_atom": 2.2, "centre_eV": -2.91, "lower_mark_eV": -8.5, "upper_mark_eV": -0.6}, "Fe 3d": {"electrons_per_atom": 6.8, "centre_eV": -2.84, "lower_mark_eV": -4.6, "upper_mark_eV": -0.8}, "Co 3d": {"electrons_per_atom": 7.9, "centre_eV": -2.21, "lower_mark_eV": -3.9, "upper_mark_eV": -0.8}, "Ge 4s": {"electrons_per_atom": 1.4, "centre_eV": -9.56, "lower_mark_eV": -11.1, "upper_mark_eV": -5.3}, "Ge 4p": {"electrons_per_atom": 3.2, "centre_eV": -3.63, "lower_mark_eV": -6.3, "upper_mark_eV": -1.4}}, "states_at_the_fermi_level_per_eV_per_atom": 0.31, "mean_states_per_eV_per_atom_in_ranges_from_the_fermi_level": {"−1.5 to 0 eV": 0.79, "−0.3 to 0 eV": 0.35, "0 to 0.3 eV": 0.71, "0 to 1.5 eV": 0.68}, "shares_at_the_fermi_level_percent": {"Fe 3d": 39, "Co 3d": 30, "Y 4d": 15, "Ge 4p": 9, "Ge 4s": 2, "the rest": 6}, "states_at_the_fermi_level_per_eV_per_atom_of_its_element": {"Y 4d": 0.24, "Fe 3d": 0.59, "Co 3d": 0.46, "Ge 4s": 0.013, "Ge 4p": 0.069}}, "ground_state": {"method": "r²SCAN", "program": "our DFT code", "energy_above_hull_meV_per_atom": 43, "magnetic_order": "antiferromagnetic", "kind_of_order_is_decided_in_this_method": null}, "notes_on_the_results": {"notes": ["Within 1.5 eV of the Fermi level the density of states, per eV and atom and averaged over about 0.1 eV, is highest (1.45) at −1.25 eV. It stays above half of that from −1.58 to −0.78 eV, which reaches beyond those 1.5 eV. Within 1.5 eV of the Fermi level it is lowest (0.26) at −0.05 eV.", "The remaining notes are on the crystal's structure and ground state.", "In its magnetic order, a distortion strains the crystal by up to 1.0%, which is averaged out in the structure that is given.", "The search for the ground state also went on from the structure and moments of another calculation of this crystal, which had ended lower than its usual starts, and whose times aren't counted here. That calculation began from its own structure, in space group I-4m2, which may have been a measured one.", "Another kind of magnetic order may lie about as low."]}, "run_times": {"this_property": ["Our DFT code, r²SCAN single point with density of states (10 atoms, 7×7×7 k-mesh, 2,028-point k-mesh for the density of states, spin-polarised): 11 min on 4 vCPUs (Intel Xeon)."]}}